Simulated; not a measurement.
{"series": "Capture at the levels of Be_Si–F_C in 4H-SiC", "what_changes": "the charge", "about": "These values are gathered from the members' own records, and the series may have further members that aren't given here. A pair of members is compared in the methods that have both. The methods disagree on it if two put it in opposite orders, each by more than any stated margin, and it's otherwise too close to tell if one is within that margin. Signs are counted likewise. A percentage is null where the mean size is within the margin. Agreement between methods doesn't show that they're right.", "quantities": [{"quantity": "the level above the valence band, in eV", "methods_and_checks": ["DFT, in supercells of 120 to 224 sites, with the screened hybrid HSE06, r²SCAN with 1/ε∞ of exact exchange (DD-r²SCAN), the middle-range hybrid HISS and plain r²SCAN. Each has its own band edges and its own curves, along the line between the two charges' minima. A small v is a vacancy. HSE06's levels passed their lab check, missing 55 measured ones, mostly in Si, Ge and GaN, by 0.13 eV on average (10% of the gap), while HISS's and r²SCAN's failed it. HSE06's differences within a host missed by 0.14 eV, nearly their own mean size, its only three in oxides were about 0.4 eV too shallow, and no gate oxide or silicon nitride was checked."], "members": [{"member": "(+1/0)", "note": "It lies on the hexagonal site of Si and the quasi-cubic site of C. 0 is never the stable charge. Its own record has further notes.", "HSE06": 2.09, "DD-r²SCAN": 2.17, "HISS": 2.45, "r²SCAN": 1.63}, {"member": "(0/-1)", "note": "It lies on the hexagonal site of Si and the quasi-cubic site of C. 0 is never the stable charge. Its own record has further notes.", "HSE06": 1.91, "DD-r²SCAN": 2.1, "HISS": 2.33, "r²SCAN": 1.54}], "agreement": {"margin": 0.03, "all methods": {"on_each_member's_sign": {"agree": 2, "disagree": 0}, "on_each_pair's_order": {"disagree": 0}}, "DD-r²SCAN against HSE06": {"on_each_member's_sign": {"agree": 2, "disagree": 0}, "on_each_pair's_order": {"disagree": 0}, "mean_difference": 0.135, "mean_absolute_difference_as_percent_of_the_mean_size": 6.8, "mean_absolute_difference_in_changes_between_members_as_percent_of_their_mean_size": 61.1}, "HISS against HSE06": {"on_each_member's_sign": {"agree": 2, "disagree": 0}, "on_each_pair's_order": {"disagree": 0}, "mean_difference": 0.39, "mean_absolute_difference_as_percent_of_the_mean_size": 19.5, "mean_absolute_difference_in_changes_between_members_as_percent_of_their_mean_size": 33.3}, "r²SCAN against HSE06": {"on_each_member's_sign": {"agree": 2, "disagree": 0}, "on_each_pair's_order": {"disagree": 0}, "mean_difference": -0.415, "mean_absolute_difference_as_percent_of_the_mean_size": 20.7, "mean_absolute_difference_in_changes_between_members_as_percent_of_their_mean_size": 50.0}}}, {"quantity": "the mean of the two charges' relaxation energies, in eV", "methods_and_checks": ["DFT, in supercells of 120 to 224 sites, with the screened hybrid HSE06, r²SCAN with 1/ε∞ of exact exchange (DD-r²SCAN), the middle-range hybrid HISS and plain r²SCAN. Each has its own band edges and its own curves, along the line between the two charges' minima. A small v is a vacancy. These missed their lab check: 20 in HSE06, mostly in GaN, were too large by 0.17 eV on average (53% of their mean), as an offset and not a factor, though changes within a host were good to 28%."], "members": [{"member": "(+1/0)", "note": "It lies on the hexagonal site of Si and the quasi-cubic site of C. 0 is never the stable charge. Its own record has further notes.", "HSE06": 0.61, "DD-r²SCAN": 0.72, "HISS": 0.77, "r²SCAN": 0.59}, {"member": "(0/-1)", "note": "It lies on the hexagonal site of Si and the quasi-cubic site of C. 0 is never the stable charge. Its own record has further notes.", "HSE06": 1.13, "DD-r²SCAN": 1.17, "HISS": 1.28, "r²SCAN": 1.05}], "agreement": {"margin": 0.03, "all methods": {"on_each_member's_sign": {"agree": 2, "disagree": 0}, "on_each_pair's_order": {"disagree": 0}}, "DD-r²SCAN against HSE06": {"on_each_member's_sign": {"agree": 2, "disagree": 0}, "on_each_pair's_order": {"disagree": 0}, "mean_difference": 0.075, "mean_absolute_difference_as_percent_of_the_mean_size": 8.6, "mean_absolute_difference_in_changes_between_members_as_percent_of_their_mean_size": 13.5}, "HISS against HSE06": {"on_each_member's_sign": {"agree": 2, "disagree": 0}, "on_each_pair's_order": {"disagree": 0}, "mean_difference": 0.155, "mean_absolute_difference_as_percent_of_the_mean_size": 17.8, "mean_absolute_difference_in_changes_between_members_as_percent_of_their_mean_size": 1.9}, "r²SCAN against HSE06": {"on_each_member's_sign": {"agree": 2, "disagree": 0}, "on_each_pair's_order": {"disagree": 0}, "mean_difference": -0.05, "mean_absolute_difference_as_percent_of_the_mean_size": 5.7, "mean_absolute_difference_in_changes_between_members_as_percent_of_their_mean_size": 11.5}}}, {"quantity": "the classical barrier to capturing a hole, in eV, where the level is in the gap and the curves give one under 2.5", "methods_and_checks": ["DFT, in supercells of 120 to 224 sites, with the screened hybrid HSE06, r²SCAN with 1/ε∞ of exact exchange (DD-r²SCAN), the middle-range hybrid HISS and plain r²SCAN. Each has its own band edges and its own curves, along the line between the two charges' minima. A small v is a vacancy. These missed their lab check: half of 16 in HSE06 were 0.12 to 2.3 eV where the measured activation energy is under 0.09, so a high one doesn't show that the real capture is slow."], "members": [{"member": "(+1/0)", "note": "It lies on the hexagonal site of Si and the quasi-cubic site of C. 0 is never the stable charge. Its own record has further notes."}, {"member": "(0/-1)", "note": "It lies on the hexagonal site of Si and the quasi-cubic site of C. 0 is never the stable charge. Its own record has further notes. HSE06's, DD-r²SCAN's, HISS's and r²SCAN's rest on an extended curve.", "r²SCAN": 0.07}]}]}